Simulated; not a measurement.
{"formula": "CsUV3O11", "space_group": "P2_1/c", "property": "refractive index and optical absorption", "method": {"name": "r²SCAN+rVV10 by independent particles, moved to HSE06's gap, without excitons, local fields, phonons or spin–orbit coupling", "program": "dft", "known_error": "In our tests on 54 crystals with direct gaps over 1.2 eV, it missed the refractive index measured below the gap by 3% on average, while Abbe numbers were about a quarter too high, and absorption near the edge was often only half the measured."}, "notes": ["With an empty 5f shell, the real absorption can begin far under HSE06's gap. UO₃'s begins about 1 eV under it (Wei et al., Chem. Sci. 16, 6744, 2025), and uranyl salts absorb from 2.5 eV (Skrodzki et al., Sci. Rep. 8, 11629, 2018), though our HSE06 gives UO₂F₂ a gap of 5.0 eV. If p, d or f levels of uranium form a band edge, spin–orbit coupling mixes them, which can brighten a weak or forbidden transition, though not one that parity forbids, and can shrink the spread between polarisations. r²SCAN+rVV10 misplaces the f levels of uranium, so the transitions from or to them are unreliable.", "The onsets share the error of HSE06's gap.", "Coordinates of k are in the reciprocal axes of the conventional cell.", "The remaining notes are on the crystal's structure and ground state.", "Where empty 5f levels set the gap, that in r²SCAN+rVV10 can be far narrower than a hybrid functional's, and we haven't tested it against measurement.", "With spin–orbit coupling a gap in r²SCAN+rVV10 is usually too narrow, so it needn't be nearer the real one than the gap without."], "caution": "Some of these results are doubtful; see the notes after them.", "values": {"refractive_index_at_long_wavelengths": 2.17, "electronic_permittivity": 4.71, "refractive_index_at_589_nm": 2.28, "refractive_index_at_589_nm_by_polarisation": {"nearly perpendicular to the bc plane": 2.23, "at 3° from c": 2.3, "along b": 2.3}, "birefringence_at_long_wavelengths": 0.007, "birefringence_at_589_nm": 0.064, "abbe_number": 13, "onset_of_direct_absorption_at_1_per_μm_eV": 3.38, "onset_above_band_gap_eV": 0.0, "onset_of_direct_absorption_at_10_per_μm_eV": 3.47, "direct_absorption_at_589_nm_per_μm": 0, "efficiency_of_an_ideal_solar_cell_0.5_μm_thick_by_direct_absorption_percent": 1.8}, "structure": {"cell": {"a": 12.035, "b": 6.799, "c": 11.868, "beta": 108.23}, "sites": [["Cs", "4e", 0.0562, 0.2348, 0.3781], ["U", "4e", 0.3198, 0.5013, 0.193], ["V", "4e", 0.2716, 0.7494, 0.9276], ["V", "4e", 0.274, 0.0042, 0.1786], ["V", "4e", 0.3646, 0.249, 0.9569], ["O", "4e", 0.1312, 0.7448, 0.8822], ["O", "4e", 0.134, 0.0199, 0.1351], ["O", "4e", 0.1625, 0.0092, 0.6418], ["O", "4e", 0.3074, 0.6913, 0.5867], ["O", "4e", 0.3088, 0.6918, 0.7914], ["O", "4e", 0.3075, 0.0049, 0.8969], ["O", "4e", 0.3119, 0.0041, 0.4826], ["O", "4e", 0.3175, 0.1909, 0.0879], ["O", "4e", 0.3201, 0.1905, 0.2971], ["O", "4e", 0.475, 0.5033, 0.2429], ["O", "4e", 0.5031, 0.2451, 0.0014]], "relaxed_in": "r²SCAN+rVV10", "starting_structure": "a measured one from the Crystallography Open Database"}, "ground_state": {"method": "r²SCAN+rVV10", "program": "dft", "energy_above_hull_meV_per_atom": 0, "magnetic_order": "none"}, "notes_on_the_results": {"notes": ["Every transition is moved up by 1.15 eV, which makes the least direct gap 3.38 eV, as in HSE06. That is also its band gap.", "The transition across r²SCAN+rVV10's least direct gap, at the zone-boundary point k = (0.5, 0, 0), is weak: its Kane energy 2|p|²/m is 0.86 eV, as a mean over polarisations. Several states lie at each end, and the Kane energy is summed over those at one end. The first transition at that point whose mean Kane energy is 1 eV or more lies 0.08 eV higher. But absorption is strong just above that gap, so the transition across the least direct gap doesn't describe the edge.", "Some polarisation reaches 1 per μm at 3.38 eV, and at 3.62 eV all of them do, a spread of 0.24 eV. The first polarisation lies along c and the last perpendicular to the bc plane, 90° apart.", "Up to 10 eV, the mean ε₂, smoothed by 0.1 eV, has peaks of 4.5 at 4.4 eV, 4.7 at 5.3 eV and 5.1 at 8.2 eV.", "Spin–orbit coupling, which is left out, narrows the least direct gap by 0.17 eV, and may move the onsets by as much.", "A uranyl group also absorbs light from about 2.5 eV (Skrodzki et al., 2018, Sci. Rep. 8, 11629), by an excitation within the group, which a band gap leaves out.", "The remaining notes are on the crystal's structure and ground state.", "The ground state's band edges weren't searched for again with spin–orbit coupling, so its gap with that may be too wide."]}, "run_times": {"this_property": ["HSE06 single point with band energies (64 atoms, 9 k-points, bands at 7 k-points): 11 min on 32 vCPUs (Intel Xeon).", "r²SCAN+rVV10 single point with independent-particle optics (64 atoms, 16 k-points, 558 bands, k·p interpolation between the k-points): 3.2 min on 16 vCPUs (Intel Xeon).", "r²SCAN+rVV10 single point with independent-particle optics (64 atoms, 16 k-points, 1 k-point for the optics, 199 empty bands): 74 s on 16 vCPUs (AMD EPYC).", "Together these used 7.3 vCPU-hours."]}}